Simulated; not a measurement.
{"formula": "La2Co2Zn3", "space_group": "C2/m", "property": "electric field gradients and quadrupole couplings", "method": {"name": "r²SCAN", "program": "dft", "known_error": "In our tests on 74 crystals, none a known magnet or with a U, 83 quadrupole couplings lay typically 10% from the measured ones, but small ones can be far off, and in four salts with nearly degenerate d orbitals Fe's Mössbauer splittings were mostly 1.6 to 3 times too large."}, "notes": ["The gradients are for atoms at rest. Vzz is the tensor's principal value of largest size. A coupling is the size of eQVzz/h, for the isotope's tabulated quadrupole moment Q (Stone, IAEA, INDC(NDS)-0833, 2021). A site's number counts its element's sites in the structure's order.", "The gradients are those of the magnetic state, whose order, uneven filling of the orbitals or slight distortion can give a site a gradient or an asymmetry that the structure's symmetry forbids. Where it makes a site's atoms differ, the largest is given. An NQR line leaves out the hyperfine field of that order, which would split it.", "The remaining notes are on the crystal's structure and ground state.", "r²SCAN puts the magnetic metals Cr, Fe and Co too low in energy beside many of their compounds, so one that has been made can seem unstable, most of all where that element is among its competing phases.", "r²SCAN can give a metal moments that are too large, or that the real one lacks, and can choose the wrong order."], "caution": "Some of these results are doubtful; see the notes after them.", "structure": {"cell": {"a": 9.904, "b": 4.511, "c": 6.475, "beta": 111.96}, "sites": [["La", "4i", 0.3789, 0, 0.6452], ["Co", "4i", 0.0783, 0, 0.6843], ["Zn", "2a", 0, 0, 0], ["Zn", "4i", 0.2789, 0, 0.1024]], "relaxed_in": "r²SCAN", "starting_structure": "a calculated one from the Alexandria database"}, "values": {"sites": {"La": {"Vzz_1e21_V_per_m2": 10.3, "asymmetry": 0.35, "isotope": "139La", "quadrupole_coupling_size_MHz": 51.3, "highest_NQR_line_MHz": 10.8}, "Co": {"Vzz_1e21_V_per_m2": -2.2, "asymmetry": 0.33, "Vzz_axis": "along b", "isotope": "59Co", "quadrupole_coupling_size_MHz": 22.4, "highest_NQR_line_MHz": 4.74}, "Zn1": {"Vzz_1e21_V_per_m2": -6.48, "asymmetry": 0.61, "isotope": "67Zn", "quadrupole_coupling_size_MHz": 19.1, "highest_NQR_line_MHz": 5.4}, "Zn2": {"Vzz_1e21_V_per_m2": 4.16, "asymmetry": 0.07, "isotope": "67Zn", "quadrupole_coupling_size_MHz": 12.3, "highest_NQR_line_MHz": 3.68}}}, "ground_state": {"method": "r²SCAN", "program": "dft", "energy_above_hull_meV_per_atom": 150, "magnetic_order": "antiferromagnetic"}, "notes_on_the_results": {"notes": ["By Löwdin's projections, Co's d orbitals hold 7.88 electrons, and dxy + dx²−y² − (dxz + dyz)/2 − dz² is −0.13, with z along the axis of Vzz. These counts move charge from anions to cations, so they compare only between sites with like neighbours, and to about 0.03 electron. A positive imbalance makes Vzz more positive, but uneven p orbitals, which aren't counted, often outweigh it.", "At La, Zn1 and Zn2, a coarser mesh of k-points may change the gradient by up to a quarter, or by 0.04 × 10²¹ V/m² where it is small."]}, "run_times": {"this_property": ["r²SCAN single point with electric field gradients, 2 runs (14 atoms, spin-polarised): 49 s (400 k-points) and 99 s (735 k-points) on 16 vCPUs (AMD EPYC).", "r²SCAN single point (14 atoms, 384 k-points, spin-polarised): 69 s on 16 vCPUs (AMD EPYC).", "Together these used 58 vCPU-minutes."]}}